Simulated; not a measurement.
{"formula": "FeInF6", "space_group": "P-31c", "property": "dielectric response", "method": {"name": "r²SCAN+U (U = 2.5 eV on Fe) finite displacements for the vibrations and the Born charges, by forces and Berry phases, and HSE06 perturbation theory for the electronic permittivity, at 0 K, in its magnetic order", "program": "dft", "known_error": "In our tests of this method on magnetic insulators in which HSE06 gave a value, most of them with a U, the electronic permittivity was typically 5% from the measured one (12 crystals, whose mean errors reached 10%), and the static one typically 7% (15, many measured at room temperature, whose mean errors reached 21%)."}, "notes": ["Perturbation theory here doesn't take r²SCAN with spin, so the electronic permittivity is HSE06's, on the same structure.", "The indices and the reflectance, at normal incidence, hold well below the gap and above the vibrations, and the polarisability is by Clausius and Mossotti's relation. A single permittivity is a mean over directions, and the single index and the reflectance follow from the mean electronic permittivity. The principal indices are listed lowest first, and the birefringence is their spread.", "Tensors have x along a and y in the plane of a and b, and a Born tensor is that of the atom at its site's listed position, with a row for each direction of the field.", "The listed frequencies are harmonic, at Γ and transverse, with each degenerate set given once. Stability away from Γ wasn't calculated.", "The remaining notes are on the crystal's structure and ground state.", "In our tests on five chlorides and bromides, the gap in r²SCAN with a U was up to 1.5 eV too narrow. We have tested no fluoride, whose gap may be several eV too narrow.", "r²SCAN+U can choose the wrong magnetic order, or give one to a crystal that really has none."], "values": {"static_permittivity": 7.38, "electronic_permittivity": 2.38, "ionic_permittivity": 5.0, "refractive_index": 1.54, "principal_refractive_indices": [1.532, 1.532, 1.563], "birefringence": 0.032, "reflectance_below_the_gap": 0.046, "electronic_polarisability_Å3_per_formula_unit": 7.89, "static_permittivity_tensor": [[6.73, 0, 0], [0, 6.73, 0], [0, 0, 8.68]], "electronic_permittivity_tensor": [[2.35, 0, 0], [0, 2.35, 0], [0, 0, 2.44]], "born_charges_e": [{"site": "Fe", "mean": 3.52, "tensor": [[3.42, 0, 0], [0, 3.42, 0], [0, 0, 3.71]]}, {"site": "In", "mean": 3.45, "tensor": [[3.35, 0.37, 0], [-0.37, 3.35, 0], [0, 0, 3.65]]}, {"site": "F", "mean": -1.16, "tensor": [[-0.75, -0.08, -0.07], [-0.05, -1.51, -0.66], [-0.07, -0.65, -1.23]]}], "infrared_active_frequencies_cm-1": [90, 127, 131, 158, 215, 222, 273, 350, 358, 465, 495, 497], "permittivity_that_each_adds": [0.57, 1.15, 0.56, 0.17, 0.48, 0.18, 0.55, 0.19, 0.0, 0.19, 0.45, 0.51], "other_optical_frequencies_cm-1": [96, 137, 137, 142, 224, 237, 257, 263, 267, 276, 313, 331, 333, 408, 453, 602, 606, 623], "highest_polar_longitudinal_frequency_cm-1": 635}, "structure": {"cell": {"a": 5.055, "c": 9.48}, "sites": [["Fe", "2c", "1/3", "2/3", 0.25], ["In", "2b", 0, 0, 0], ["F", "12i", 0.0331, 0.3484, 0.1292]], "relaxed_in": "r²SCAN+U (U = 2.5 eV on Fe)", "starting_structure": "a calculated one from the Alexandria database"}, "ground_state": {"method": "r²SCAN+U", "program": "dft", "energy_above_hull_meV_per_atom": 13, "magnetic_order": "antiferromagnetic"}, "notes_on_the_results": {"notes": ["Of the 5.00 that the ions add to the mean permittivity, 1.15 comes from the vibration at 127 cm⁻¹ (kinetic energy 70% F and 29% In), 0.57 from that at 90 cm⁻¹ (65% F and 35% In) and 0.56 from that at 131 cm⁻¹ (71% F and 27% In). The polar vibrations' mean frequency, weighted by what each adds and taken over inverse squares, is 155 cm⁻¹.", "The lowest optical vibration's kinetic energy is 65% F and 35% In, and the highest one's 78% F and 22% Fe.", "The structure's symmetry forbids piezoelectricity.", "For comparison, the crystal was relaxed again and calculated wholly in PBEsol, with a U of 3.5 eV on Fe. Its volume there is 1.5% larger. Its gap on the k-mesh is then 3.28 eV. That gives a mean electronic permittivity of 2.72 and a static one of 8.22, with the lowest vibration at 86 cm⁻¹. That relaxation, and any run in PBEsol with phonons or Berry phases, count in this record's times, but not in its values."]}, "run_times": {"this_property": ["r²SCAN+U finite-difference Γ-point phonons with their ground state (16 atoms, 48 k-points, spin-polarised): 2.1 min on 16 vCPUs (Intel Xeon).", "r²SCAN+U single point with Berry-phase polarisation (16 atoms, 75 k-points, spin-polarised): 19 s on 4 vCPUs (Intel Xeon).", "r²SCAN+U single point with Berry-phase polarisation, 8 runs (16 atoms, 75 k-points, spin-polarised): 14 to 20 s each on 16 vCPUs (Intel Xeon), summing to 2.3 min.", "HSE06 single point (16 atoms, 18 k-points, spin-polarised): 26 s on 16 vCPUs (Intel Xeon).", "HSE06 DFPT permittivity and Born charges with their ground state (16 atoms, 18 k-points, further k-points of its own for the field's response, spin-polarised): 3.8 min on 16 vCPUs (Intel Xeon).", "PBEsol+U single point, 2 runs (16 atoms, spin-polarised): 10 s (48 k-points) and 29 s (256 k-points) on 4 vCPUs (Intel Xeon).", "PBEsol+U relaxation (16 atoms, 48 k-points, spin-polarised, 5 steps): 16 s on 4 vCPUs (Intel Xeon).", "PBEsol+U single point with band energies, 3 runs (16 atoms, 256 k-points, spin-polarised): from 7 s (bands at 30 k-points) to 10 s (bands at 53 k-points) on 16 vCPUs, summing to 24 s.", "PBEsol+U DFPT Γ-point phonons, permittivity and Born charges with their ground state (16 atoms, 48 k-points, further k-points of its own for the field's response, spin-polarised): 88 s on 16 vCPUs (Intel Xeon).", "Together these used 2.9 vCPU-hours."]}}